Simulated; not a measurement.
{"formula": "NiIrO4", "space_group": "I4_1md", "property": "magnetic moments under pressure", "method": {"name": "r²SCAN+U (U = 2.4 eV on Ni), from cells of slightly less and more volume with the shape and atoms relaxed, at 0 K", "program": "dft", "known_error": "In our tests of r²SCAN on three strongly magnetic metals, the net moment's fall with pressure was within 12% of the measured one in two of them, but three times too small in YFe₂, and in 29 crystals whose d ln m/d ln V was 1 or more, another meta-GGA found no magnetic order in half, and typically differed by a factor of two in the rest."}, "notes": ["The values leave out spin–orbit coupling.", "The remaining notes are on the crystal's structure and ground state.", "r²SCAN+U can choose the wrong magnetic order, or give one to a crystal that really has none."], "caution": "The crystal's structure or ground state is in some doubt; see the notes after the results.", "structure": {"cell": {"a": 6.277, "c": 6.155}, "sites": [["Ni", "4a", 0, 0, 0], ["Ir", "4a", 0, 0, 0.4867], ["O", "8b", 0, 0.1966, 0.2486], ["O", "8b", 0, 0.1964, 0.736]], "relaxed_in": "r²SCAN+U (U = 2.4 eV on Ni)", "starting_structure": "a calculated one from the Alexandria database"}, "values": {"log_moment_slope_with_log_volume": 2.24, "hydrostatic_bulk_modulus_GPa": 198}, "ground_state": {"method": "r²SCAN+U", "program": "dft", "energy_above_hull_meV_per_atom": 14, "magnetic_order": "ferromagnetic"}, "notes_on_the_results": {"notes": ["With 2% less and more volume (steps of 0.02 in ln V), and the shape and atoms relaxed, in the same magnetic order, the pressure changes by +4.18 and −3.76 GPa, which is a bulk modulus of 198 GPa. Each 1% of volume changes a by 0.39% and c by 0.22%.", "The integral of the spin density's size, which is 0.32 μB per atom, changes by −4.28% when squeezed and by +4.67% when stretched, so d ln m/d ln V is 2.24. The net moment changes by −0.004 and −0.010 μB per formula unit.", "The remaining notes are on the crystal's structure and ground state.", "The crystal lies 14 meV per atom above another structure of this formula, one from OQMD in space group Cmmm.", "The crystal comes out as a metal with its U, which suits insulators: a U favours moments, and an order of charges or orbitals that would open a gap can be missed."]}, "run_times": {"this_property": ["r²SCAN+U relaxation in a fixed cell, 5 runs (12 atoms, 9×9×9 k-mesh, spin-polarised): from 25 s (2 steps) to 54 s (5 steps) on 16 vCPUs (AMD EPYC), summing to 3.0 min."]}}